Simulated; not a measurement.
{"formula": "BaRuSi", "space_group": "Cmcm", "property": "optical response and colour of a metal", "method": {"name": "r²SCAN+rVV10", "program": "dft", "known_error": "In our tests on 21 metals, its reflectance near 633 nm missed the measured one by 4 percentage points in the median, but by 19 to 28 in copper, TiN and AuAl₂, and in an earlier test by 38 in VN."}, "notes": ["The spectrum is that of independent particles, without local fields or spin–orbit coupling. The free electrons' damping isn't calculated, but taken as 0.1 eV. The transitions between bands are smeared by 0.1 eV, and their lifetimes, which would smooth peaks and dips, are left out.", "A reflectance is a flat surface's at normal incidence, and the colour is that of its mirror reflection in daylight. They and ε are means over polarisations. The film is free-standing and has that mean ε, and the sunlight is AM1.5G. The sphere is far smaller than the wavelength, and a value for a range is a mean over photon energy. The dip is the lowest clear local minimum from 390 to 750 nm, and its place is only rough.", "These are the figures of the magnetic order that is given, and can change much with that order. The plasma energy and colour can be far off if the moments are false. Local fields would change ε most for light polarised perpendicular to its layers.", "The lowest plasmon is taken as the first energy at which ε₁ rises through zero with an ε₂ under 2, or under 5 if that zero is sharp. The strongest peak of energy loss can lie far higher. Over 8 eV ε₁ often grazes zero, so the plasmon can be many eV wide, and another zero could have counted. Its energy hasn't been tested against measurement."], "caution": "The crystal's structure or ground state is in some doubt; see the notes after the results.", "structure": {"cell": {"a": 4.254, "b": 19.082, "c": 4.288}, "sites": [["Ba", "4c", 0, 0.1116, 0.25], ["Ru", "4c", 0, 0.7497, 0.25], ["Si", "4c", 0, 0.3031, 0.25]], "relaxed_in": "r²SCAN+rVV10", "starting_structure": "a calculated one from the Alexandria database"}, "values": {"unscreened_plasma_energy_of_free_electrons_eV": 2.17, "least_unscreened_plasma_energy_over_polarisations_eV": 1.93, "polarisation_of_plasmon_and_onset": "along c", "lowest_plasmon_eV": 10.75, "interband_onset_eV": null, "reflectance_percent": {"450 nm": 38, "550 nm": 34, "633 nm": 31, "650 nm": 31}, "permittivity_at_633_nm": {"ε1": 4.8, "ε2": 7.7}, "dip_in_reflectance": {"wavelength_nm": 720, "reflectance_percent": 29}, "interband_ε2": {"0.5 eV": 23, "0.75 eV": 22, "1 eV": 21, "1.25 eV": 13, "1.5 eV": 7.9, "2 eV": 7.7, "3 eV": 6.3, "5 eV": 4.7}, "colour_CIELAB": {"L*": 65, "a*": -3, "b*": -4, "C*": 5}, "sunlight_absorbed_by_an_opaque_piece_percent": 60, "daylight_through_a_10_nm_film_percent": 44, "width_of_hyperbolic_range_eV": 0.0, "absorption_of_a_small_sphere_in_water_um2_per_um3": {"400 to 700 nm": 19, "700 to 1350 nm": 11}, "mean_interband_ε2_from_800_to_2500_nm": 17}, "ground_state": {"method": "r²SCAN+rVV10", "program": "dft", "energy_above_hull_meV_per_atom": 8, "magnetic_order": "ferromagnetic", "kind_of_order_is_decided_in_this_method": false}, "notes_on_the_results": {"notes": ["The free electrons' plasma energy is 2.17 eV (2.2 along a, 1.9 along b and 2.3 along c). The plasmon is given for light polarised along c, where the crystal conducts best. That polarisation's ε₁ first rises through zero at 0.52 eV, but with an ε₂ of 23 that is too damped to count as a plasmon. The lowest zero that is sharp, or has little loss, is the plasmon at 10.75 eV.", "Up to 8 eV, the mean ε₂ of the transitions between bands has local peaks of 11 at 2.5 eV and 7.9 at 3.9 eV. For light polarised along c, the ε₂ of the transitions between bands is already over 1 at 0.3 eV, the lowest energy that is looked at, so no onset is given. A clear window, in which it stays under 1 just above the plasmon, is looked for only where the plasmon lies under 5 eV.", "At 633 nm, by axis, ε is 3.3 + 11i along a, 5.6 + 4.3i along b and 5.5 + 7.7i along c. Depending on the polarisation, it reflects 40% along a, 23% along b and 31% along c, a contrast of 16 points by the unrounded values.", "Between 0.5 and 5 eV, a small sphere of it in water absorbs with its most prominent peak at 3.00 eV, where its cross-section for each volume is 33 μm² per μm³ and ε is 0.51 + 7.0i for the polarisation that absorbs most. By 5 eV that cross-section has risen further, to 70. The sphere's plasmon needs ε₁ near −3.5 and a small ε₂.", "From 4.10 eV to 5.37 eV, ε₁ is negative for one polarisation and positive for another, and that is the widest of several such stretches. But to count as hyperbolic it has to be larger in size than ε₂ in both, and no such range is 0.05 eV wide. Within that stretch it comes nearest at 5.00 eV, where ε is −1.3 + 4.4i along a, 4.6 + 5.7i along b and −0.35 + 4.0i along c.", "The remaining notes are on the crystal's structure and ground state.", "The crystal lies 8 meV per atom above another structure of this formula, one from OQMD in space group P4/nmm.", "The magnetic order is undecided, since no order with opposed spins was tried. DFT often gives a metal weak moments that the real one lacks, so this one's may not be real."]}, "run_times": {"this_property": ["r²SCAN+rVV10 single point with independent-particle optics (6 atoms, 560 k-points, 280-point k-mesh for the optics, 100 bands, k·p interpolation between the k-points, spin-polarised): 38 s on 16 vCPUs (AMD EPYC)."]}}